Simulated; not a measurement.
{"formula": "RaRh2O6", "space_group": "P-31m", "property": "band gap", "method": {"name": "HSE06, without phonons or spin–orbit coupling", "program": "dft", "known_error": "In our one test on a magnet of a 4d or 5d metal HSE06's gap was about 2 eV wider than the measured one, and in 44 magnetic insulators of 3d metals it missed by 0.7 eV on average."}, "notes": ["Whether the gap is direct is judged in the zone of the magnetic cell, which is twice as large as the crystal's primitive cell and folds its bands.", "HSE06 with spin–orbit coupling isn't set up here for magnets.", "Spin–orbit coupling, which is left out, may change this gap.", "An atomic sphere holds only a third to three quarters of a 4d or 5d ion's spin.", "The remaining notes are on the crystal's structure and ground state.", "Nearly all the compounds of Ra from which the hull is built are copies of like elements' compounds, so a missing competing phase is likelier than usual.", "The magnetic orders were compared without spin–orbit coupling, which is strong on Rh, and can change which is lowest.", "r²SCAN can choose the wrong magnetic order, or give one to a crystal that really has none."], "caution": "Some of these results are doubtful; see the notes after them.", "structure": {"cell": {"a": 5.245, "c": 5.758}, "sites": [["Ra", "1a", 0, 0, 0], ["Rh", "2d", "1/3", "2/3", 0.5], ["O", "6k", 0.3988, 0, 0.3105]], "relaxed_in": "r²SCAN", "starting_structure": "a guess, made by putting other elements into another crystal's structure, with its cell estimated from like compounds, by learned potentials and a fit to DFT's volumes"}, "values": {"band_gap_eV": 1.42, "gap_type": "indirect", "least_direct_gap_eV": 1.5, "band_gap_with_spin_orbit_eV": null, "sizes_of_the_largest_moments_within_atomic_spheres_μB": {"Rh": 0.81}}, "ground_state": {"method": "r²SCAN", "program": "dft", "energy_above_hull_meV_per_atom": 36, "band_gap_eV": 0.06, "band_gap_with_spin_orbit_eV": 0.0, "magnetic_order": "antiferromagnetic"}, "notes_on_the_results": {"notes": ["HSE06 can hold up moments and open a false gap in a compound of a 4d or 5d metal that is really a metal, as many ruthenates and molybdates are."]}, "run_times": {"this_property": ["HSE06 single point with band energies, 2 runs (18 atoms, 32 k-points, spin-polarised): 38 s (bands at 3 k-points) and 60 s (bands at 2 k-points) on 32 vCPUs."]}}